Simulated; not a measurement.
{"formula": "Zr2CoIr", "space_group": "Amm2", "property": "plasma frequency and Fermi velocity", "method": {"name": "r²SCAN", "program": "The DFT code and BoltzTraP2 26.3.1", "known_error": "In our tests on 28 metals, its plasma frequencies missed the measured ones by 13% in the median and were mostly too high, most of all in the magnets Fe and FeSn, at 1.7 and 2.6 times the measured."}, "notes": ["BoltzTraP2 interpolated the bands from 640 irreducible k-points. The sums over the Fermi surface are at 300 K, without spin–orbit coupling. The plasma frequency is Drude's, unscreened. All electrons are taken to have one mean free path λ, which isn't calculated. Correlations that make electrons heavier are left out.", "These are the figures of the magnetic order that is given, and can change much with that order.", "The remaining notes are on the crystal's structure and ground state.", "r²SCAN puts the magnetic metals Cr, Fe and Co too low in energy beside many of their compounds, so one that has been made can seem unstable, most of all where that element is among its competing phases.", "r²SCAN can give a metal moments that are too large, or that the real one lacks, and can choose the wrong order."], "structure": {"cell": {"a": 4.306, "b": 3.328, "c": 9.807}, "sites": [["Zr", "2a", 0, 0, 0], ["Zr", "2b", 0.5, 0, 0.2831], ["Co", "2a", 0, 0, 0.7313], ["Ir", "2b", 0.5, 0, 0.5586]], "relaxed_in": "r²SCAN", "starting_structure": "a calculated one from the Alexandria database"}, "values": {"plasma_frequency_eV": 3.63, "rms_fermi_velocity_1e5_m_per_s": 3.61, "resistivity_times_mean_free_path_1e-16_ohm_m2": 14.4, "lowest_plasma_frequency_eV": 2.61, "highest_plasma_frequency_eV": 4.09, "resistivity_times_mean_free_path_along_best_axis_1e-16_ohm_m2": 11.4, "resistivity_times_mean_free_path_along_worst_axis_1e-16_ohm_m2": 26.9}, "ground_state": {"method": "r²SCAN", "program": "dft", "energy_above_hull_meV_per_atom": 84, "magnetic_order": "antiferromagnetic"}, "notes_on_the_results": {"notes": ["The plasma frequency is 4.09 eV along b, 3.99 along a and 2.61 along c, with a root mean square of 3.63. On their own k-mesh, these sums have 0.68 states per eV and atom at the Fermi level.", "The resistivity times λ is 11.4 × 10⁻¹⁶ Ω m² along a, 12.0 along b and 26.9 along c, with a harmonic mean of 14.4.", "The remaining notes are on the crystal's structure and ground state.", "The crystal lies 84 meV per atom above another structure of this formula, one built by analogy in space group Fm-3m."]}, "run_times": {"this_property": ["r²SCAN single point with band energies, 5 runs (8 atoms, 648 k-points, spin-polarised): from 23 s (bands at 100 k-points) to 59 s (bands at 320 k-points) on 16 vCPUs, summing to 3.0 min.", "BoltzTraP2, band interpolation and Boltzmann transport, 3 runs (8 atoms, 16 bands): from 5 s (100 irreducible k-points) to 7 s (640 irreducible k-points) on 4 vCPUs (AMD EPYC), summing to 18 s.", "Together these used 49 vCPU-minutes."]}}